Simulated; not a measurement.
{"formula": "Nb6RhPt5", "space_group": "Immm", "property": "orbital make-up of the electronic states", "method": {"name": "r²SCAN, with Löwdin's projections of the states", "program": "our DFT code", "known_error": "In our tests on 61 crystals, our DFT code and VASP agreed within 0.05 eV on a centre and 1 point on a share nine times in ten, but another choice of orbitals often changes a share by 10 to 60% of itself, and typically moves a centre by 0.1 eV, or by 0.3 for an early metal's d and 0.7 for a metal's p."}, "notes": ["Our DFT code projects the states on free atoms' orbitals, made orthogonal by Löwdin's method, and our own script averages over energy, so counts and shares are approximate.", "A shell's centre is the mean energy of the middle 80% of its filled states, over all its element's atoms, and its marks are the means around their 10% and 90% points. Its count includes its share of the bonds, so a formally empty shell has one too.", "Energies are from the Fermi level, and states are counted down to −12 eV, or −17 for Nb 4d. A shell may have gaps between its marks, so its centre is a mean and needn't be a level. Weight in a distant band can pull a mark far out, and the centre too.", "Densities of states are of both spins, and are converged to about 5%, except beside narrow peaks and in dips. Those at the Fermi level are averaged over about 0.1 eV, so beside a steep edge they take in its tail.", "The rest of the states lies in shells that aren't named, such as most elements' outer s, or in no orbital, as between the atoms. Most metals' empty p shells aren't projected on, so their neighbours' counts and shares take in part of that weight.", "These states are calculated without spin–orbit coupling, which would split Pt 5d."], "values": {"filled_shells": {"Nb 4d": {"electrons_per_atom": 4.2, "centre_eV": -2.54, "lower_mark_eV": -5.7, "upper_mark_eV": -0.5}, "Rh 4d": {"electrons_per_atom": 8.2, "centre_eV": -3.03, "lower_mark_eV": -5.1, "upper_mark_eV": -1.3}, "Pt 5d": {"electrons_per_atom": 8.8, "centre_eV": -4.2, "lower_mark_eV": -5.8, "upper_mark_eV": -2.0}}, "states_at_the_fermi_level_per_eV_per_atom": 0.56, "mean_states_per_eV_per_atom_in_ranges_from_the_fermi_level": {"−1.5 to 0 eV": 0.85, "−0.3 to 0 eV": 0.62, "0 to 0.3 eV": 0.56, "0 to 1.5 eV": 0.75}, "shares_at_the_fermi_level_percent": {"Nb 4d": 66, "Pt 5d": 18, "Rh 4d": 6, "the rest": 10}, "states_at_the_fermi_level_per_eV_per_atom_of_its_element": {"Nb 4d": 0.74, "Rh 4d": 0.38, "Pt 5d": 0.24}}, "structure": {"cell": {"a": 3.969, "b": 8.15, "c": 11.906}, "sites": [["Nb", "4g", 0, 0.2462, 0], ["Nb", "8l", 0, 0.2519, 0.3342], ["Rh", "2b", 0, 0.5, 0.5], ["Pt", "2c", 0.5, 0.5, 0], ["Pt", "4i", 0, 0, 0.1673], ["Pt", "4j", 0.5, 0, 0.3341]], "relaxed_in": "r²SCAN", "starting_structure": "a calculated one from the Alexandria database"}, "ground_state": {"method": "r²SCAN", "program": "our DFT code", "energy_above_hull_meV_per_atom": 0, "magnetic_order": "none"}, "notes_on_the_results": {"notes": ["Within 1.5 eV of the Fermi level the density of states, per eV and atom and averaged over about 0.1 eV, is highest (1.24) at −1.45 eV. Within 1.5 eV of the Fermi level it is lowest (0.54) at +0.40 eV."]}, "run_times": {"this_property": ["Our DFT code, r²SCAN single point with density of states (12 atoms, 10×10×10 k-mesh, 18×18×18 k-mesh for the density of states): 90 s on 16 vCPUs (AMD EPYC)."]}}